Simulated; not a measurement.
{"material": "amorphous Si₈₄Zn₁₆ oxide", "family": "silicate glasses and oxynitrides", "design": {"base": "Si", "second": "Zn", "second_percent": 16, "third": null, "third_percent": 0, "fourth": null, "fourth_percent": 0, "nitrogen": 0}, "nominal_atomic_percent": {"O": 64.79, "Si": 29.58, "Zn": 5.63}, "method": "The learned potential PET-MAD-S 1.6 cooled 6 melts of about 100 atoms (starting temperature 4100 to 4500 K) at 91 to 99 K/ps, with its pressure corrected to DFT's, to 45% of their starting temperature, and then to 300 K in a few ps. r²SCAN+rVV10 then relaxed each glass's atoms and volume at 0 K. Springs kept the hot anions from pairing. So fast a quench leaves more disorder than a real glass has, and the composition may really crystallise or unmix. VASP then calculated the cells in r²SCAN+rVV10 at one k-point, without spin. A cell counts as relaxed if no force is over 0.15 eV/Å. A learned potential proposes how the ions follow a strain or a field, and directions in which it slides are pinned. That can leave one cell's modulus a fifth too high. The moduli are Voigt's averages, an upper bound. Neighbours are counted within 1.32 times the cation's usual distance to its three nearest anions, and their means are over the cations. The mean bond length averages each kind of bond's median. The formation energy is from the elements' crystals and molecules, whose runs had their own cutoff and k-meshes, with no correction. The electrons' responses are plain r²SCAN's. The spectrum is of independent electrons on a finer mesh, with the empty bands raised by HSE06's shift. Tauc's line is fitted where α is 30,000 to 200,000 per cm, and no gap is given where it ends well below the cells' lowest transitions. The index is at 633 nm, from ε∞ in a finite field, with that spectrum's dispersion.", "check_against_measurements": {"summary": "Against measurements on dense films and bulk glasses of oxides and oxynitrides, this method's mean error, and its root-mean-square error in a change, were: density 1% low and 5% (45 cases); Young's modulus 18% low and 21% (29 cases); index 1% high and 3% (34 cases); dielectric constant κ 3% low and 37% (76 cases); Tauc gap 13% low and 23% (31 cases, and 1 with no value). Over amorphous materials of all sorts, they were 1% high and 2% for 50 bond lengths, and 1% high and 13% for 53 coordination numbers. No formation energy or thermal conductivity was compared.", "properties": {"density": {"bar": "met", "least_change_taken_as_resolved": "12%"}, "Young's modulus": {"bar": "missed, with an error in a change of 21% (23% among films), against a bar of 11% and 64% for predicting no change", "least_change_taken_as_resolved": "26%"}, "refractive index": {"bar": "missed, with an error in a change of 4.1% among films, against a bar of 3.5% and 19% for predicting no change", "least_change_taken_as_resolved": "7%"}, "dielectric constant κ": {"bar": "missed, with an error in a change of 37% (45% among films), against a bar of 15% and 90% for predicting no change", "least_change_taken_as_resolved": "57%"}, "Tauc gap": {"bar": "missed, with an error in a change of 23%, against a bar of 9% and 39% for predicting no change", "least_change_taken_as_resolved": "26%"}, "mean bond length": {"bar": "missed, with an error in a change of 2.7% among films, against a bar of 2% and 22% for predicting no change", "least_change_taken_as_resolved": "4%"}, "mean coordination number": {"bar": "missed, with an error in a change of 13% (15% among films), against a bar of 10% and 69% for predicting no change", "least_change_taken_as_resolved": "17%"}}}, "density_g_per_cm3": {"mean": 2.566, "standard_error": 0.015, "cells": 6}, "youngs_modulus_gpa": {"mean": 68.452, "standard_error": 2.018, "cells": 6}, "refractive_index": {"mean": 1.51, "standard_error": 0.003, "cells": 4}, "static_dielectric_constant": {"mean": 4.523, "standard_error": 0.07, "cells": 4}, "tauc_gap_ev": {"mean": 5.587, "standard_error": 0.114, "cells": 4}, "mean_coordination": {"mean": 3.948, "standard_error": 0.005, "cells": 6}, "mean_bond_length_angstrom": {"mean": 1.669, "standard_error": 0.003, "cells": 6}, "formation_energy_ev_per_atom": {"mean": -2.793, "standard_error": 0.013, "cells": 6}, "reuss_lower_bound_on_youngs_modulus_gpa": 61.247, "neighbours": {"O": {"Si": {"number": 1.826, "median_distance_angstrom": 1.621}, "Zn": {"number": 0.321, "median_distance_angstrom": 1.946}}, "Si": {"O": {"number": 4.0, "median_distance_angstrom": 1.621}}, "Zn": {"O": {"number": 3.676, "median_distance_angstrom": 1.946}}}, "spectrum": {"note": "Near and below the gap it includes the defect states that so fast a quench leaves.", "photon_energy_ev": [4.6, 5.1, 5.6, 6.1, 6.6, 7.1, 7.6, 8.1, 8.6], "epsilon_2": [0.0, 0.0, 0.025, 0.067, 0.088, 0.169, 0.275, 0.338, 0.442]}, "notes_on_the_results": {"remarks": ["HSE06's highest filled and lowest empty levels at Γ, which may be a defect's, lie 5.59, 5.31, 5.19, 5.34 eV apart in the cells. It puts the six levels on each side of the gap 1.31 eV further apart, on average, than r²SCAN does.", "Tauc's line is fitted to the cells' mean r²SCAN spectrum of independent electrons, raised by that much, where α is 30,000 to 200,000 cm⁻¹. α first reaches 10,000 cm⁻¹ at 6.00 eV and 100,000 cm⁻¹ at 8.45 eV.", "The cells' own indices are 1.516, 1.511, 1.504, 1.507, and those cells' mean density is 2.557 g/cm³."]}, "run_times": ["melt and quench on the learned potential PET-MAD-S 1.6 (with VASP's single points, to correct its pressure), 4 runs (100 to 102 atoms): 5,287 to 7,011 s each on 4 vCPUs (AMD EPYC).", "r²SCAN+rVV10 relaxation in VASP, 6 runs (99 to 102 atoms): 599 to 2,643 s each on 16 vCPUs (AMD EPYC, Intel Xeon).", "r²SCAN response to a field in VASP, 4 runs (99 to 102 atoms): 860 to 1,718 s each on 16 vCPUs (AMD EPYC, Intel Xeon).", "r²SCAN response to a field in VASP (again, by damped steps, as the Born charges had missed their sum rule), 2 runs (100 to 102 atoms): 1,259 to 1,748 s each on 16 vCPUs (Intel Xeon).", "r²SCAN+rVV10 force constants in VASP, 4 runs (99 to 102 atoms): 790 to 2,014 s each on 16 vCPUs (AMD EPYC, Intel Xeon).", "r²SCAN+rVV10 elastic constants in VASP, 6 runs (99 to 102 atoms): 1,407 to 2,303 s each on 16 vCPUs (AMD EPYC, Intel Xeon).", "HSE06 levels in VASP, 4 runs (99 to 102 atoms): 138 to 295 s each on 16 vCPUs (AMD EPYC, Intel Xeon).", "r²SCAN optical spectrum in VASP, 4 runs (99 to 102 atoms): 391 to 714 s each on 16 vCPUs (AMD EPYC, Intel Xeon).", "melt and quench on the learned potential PET-MAD-S 1.6, 2 runs (99 atoms): 6,612 to 10,519 s each on 4 vCPUs (AMD EPYC)."]}